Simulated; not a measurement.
{"step": "O2* → 2 O*", "covered_by": "O*, 6 in the cell, or 5.9 a nm²", "face": "Ru(0001)", "about": "Part of a network of reactions for the thermal atomic layer deposition of Ru on itself. The slab was cut from the crystal at rev-vdW-DF2's lattice (a = 2.711, c = 4.276 Å), and is 6.4 Å thick, with its lowest 50% of atoms held. In rev-vdW-DF2's tests of this slab with Cl, CO and an adatom, a finer k-mesh than the energies' moved an energy of adsorption by up to 0.01 eV (0.5%), a wider cell (where the site was the same) by 0.01 eV (0.6%), and more held layers by 0.07 eV (3.3%), where the percentages are of those energies' mean size.", "method": "Plane-wave PAW DFT in our DFT code. rev-vdW-DF2 made the structures and vibrations, from starts that learned potentials proposed, and r²SCAN+rVV10, optB88-vdW and RPBE are single points on those structures. optB88-vdW is close kin to rev-vdW-DF2, so their agreement shows little. RPBE has no dispersion, so it binds large fragments too weakly, to the slab and to each other. A star marks what is adsorbed. Energies are electronic, with no zero-point energy unless they say so. PET-MAD ran with D3 dispersion. The slab is Ru64, with its lowest 32 atoms held, in a cell of 1.02 nm² by 22.5 Å, with a dipole correction. Its k-mesh is 2×2 shifted for structures and 3×3 shifted for energies, which are extrapolated from a Gaussian smearing of 0.2 eV. Each energy had a search for lower electronic states. rev-vdW-DF2's also tested for a magnet, and the other methods have spin only where it found one. In a bond or a structure the slab's atoms are marked (s) and the layer's (l), and z is from the slab's highest atom under the layer alone. Atoms count as bonded within 1.22 times the sum of their covalent radii plus 0.1 Å, and hollows of different stacking aren't told apart. Wavenumbers are with the slab held still, so by the reduced mass the stretch of a bond to one of its atoms is too low, by up to about half where that atom is much the lighter. The layer is held still too, so the stretch of a heavy atom's bond to one of its light atoms can be several times too low. The layer's copies are spectators, and whatever the equation names is added to them. Every structure has that same count, which stay whole on the slab but are arranged anew, and its energy is taken against the layer alone, as its own search arranged it, which needn't be the lowest way. What is added can squeeze the spectators into the rest of a small cell, which can cost more than on a wide face at this coverage. Only a metal atom that is added, bare or in a complex, may bond to spectators, and not if one of its ligands is their like. Any other bond to one counts as another species, and so as another step. Whether such a layer would form, or last at a process's temperature, isn't tested here. Each reactant and product is at its lowest found, in a cell of its own with the whole layer. But O2* was sought by landing the free molecule, so a lower form may lie behind a barrier. A path may pass through such a form, and the values still count from the given one.", "the_layer_alone_in_rev-vdW-DF2": {"copies_by_their_bonds": {"O to 3 Ru": 6}}, "search": "The learned potential PET-MAD began 18 scans and 40 guesses with the bonds half made, tried tops in 112 further arrangements of the spectators, and refined the lowest. DFT tried 3 of its lowest paths, and a lower one may exist. Moves between sites, of the spectators too, are taken to be faster than the step.", "known_errors": ["Against 15 barriers of small molecules on Ru, Rh, Ir and NiAl, derived from measurements (three are those of functionals that match molecular beams, one of them RPBE), the mean absolute error was 0.41 eV (46% of the mean size) in rev-vdW-DF2, 0.50 (55%) in r²SCAN+rVV10, 0.35 (39%) in optB88-vdW and 0.16 (18%) in RPBE. On average rev-vdW-DF2 put the 7 from the gas 0.56 eV (77%) too low, the 5 splittings on the surface 0.29 eV (31%) too low and the 3 recombinations 0.28 eV (22%) too high. In rev-vdW-DF2, 29 differences between them of over 0.2 eV (0.87 on average) were 58% off, and 86% had the right sign. So rev-vdW-DF2 missed our pass mark (0.2 eV and 25%, with differences under 50% off and 85% right in sign). RPBE met it. Trends between faces are barely tested. No measured case had a halogen, a precursor or a large ligand, or was on Mo or a silicide.", "That check is of clean faces. Among spectators only two values were checked, water's binding among O on Ru and CO's barrier to burning among O on Rh (with 0.44 of a layer, against the measured 0.5), and the mean absolute error was 0.18 eV (20% of the mean size) in rev-vdW-DF2, 0.33 (37%) in r²SCAN+rVV10, 0.18 (21%) in optB88-vdW and 0.27 (30%) in RPBE. These are too few for a pass.", "A lower arrangement may exist. A fragment that is no step's reactant has seldom had such a start.", "Of 161 random states and tops on covered faces, a search twice as long from another seed found one lower by over 0.1 eV for 29 (18%), by 1.12 eV at most, and only a higher one for 25. It found one for 1 of the 2 that had none.", "In 14 random cases with no spin in the narrower cells, VASP's r²SCAN+rVV10 gave the saddles' heights over their two ends within 0.008 eV of this program's on average (1.0% of their mean size), and 0.04 eV at worst."], "outcome": "On the lowest proposed path DFT found no saddle, and its start relaxed straight to the products. The top is no stationary point: DFT relaxed it with its reacting coordinates held where PET-MAD's path was highest, and with springs on any other bond within the adsorbate that was about to part.", "top_above_the_reactants_eV": {"covered": {"rev-vdW-DF2": -0.03, "r²SCAN+rVV10": 0.06, "optB88-vdW": -0.04, "RPBE": 0.01, "range": "0.10 eV, of values near zero (0.10 eV without RPBE)"}}, "top_above_the_free_molecule_eV": {"covered": {"rev-vdW-DF2": -1.99, "r²SCAN+rVV10": -1.87, "optB88-vdW": -2.01, "RPBE": -1.07, "range": "0.94 eV, 54% of their mean size (0.14 eV without RPBE)", "signs": "agree"}}, "top_above_the_products_eV": {"covered": {"rev-vdW-DF2": 2.78, "r²SCAN+rVV10": 3.06, "optB88-vdW": 2.74, "RPBE": 2.66, "range": "0.40 eV, 14% of their mean size (0.32 eV without RPBE)"}}, "reaction_energy_eV": {"covered": {"rev-vdW-DF2": -2.81, "r²SCAN+rVV10": -3.01, "optB88-vdW": -2.78, "RPBE": -2.65, "range": "0.36 eV, 13% of their mean size (0.23 eV without RPBE)", "signs": "agree"}}, "rates": {"about": "By transition-state theory, at kT/h over the highest in free energy of the top and the two sides, with no tunnelling, diffusion or count of equivalent paths. Where two fragments meet, a constant is per site, and is to be multiplied by both coverages. The adsorbate's atoms vibrate harmonically on a rigid slab, with imaginary modes and those under 50 cm⁻¹ raised to that, which understates the entropy of what is loosely bound. They leave out the layer's own vibrations and the entropy of its arrangements.", "°C": [200, 300, 400], "forward": {"rev-vdW-DF2_zero_point_change_to_the_top_eV": -0.03, "rev-vdW-DF2_prefactor_over_the_top_at_300_°C_per_s": "8.0e+12", "log10_rate_constant_per_s": {"rev-vdW-DF2": [13.0, 13.1, 13.1], "r²SCAN+rVV10": [12.5, 12.6, 12.7], "optB88-vdW": [13.0, 13.1, 13.1], "RPBE": [13.0, 13.1, 13.1], "range": [0.5, 0.5, 0.4], "range_without_RPBE": [0.5, 0.5, 0.4]}}, "backward": {"rev-vdW-DF2_zero_point_change_to_the_top_eV": -0.05, "rev-vdW-DF2_prefactor_over_the_top_at_300_°C_per_s": "1.8e+13", "log10_rate_constant_per_s": {"rev-vdW-DF2": [-16.4, -11.1, -7.4], "r²SCAN+rVV10": [-18.9, -13.3, -9.3], "optB88-vdW": [-16.1, -10.8, -7.1], "RPBE": [-14.7, -9.7, -6.3], "range": [4.2, 3.6, 3.0], "range_without_RPBE": [2.8, 2.5, 2.2]}}, "from_the_gas": {"about": "Of an ideal gas that is trapped at every collision, and then either leaves or takes this step, on 15 sites a nm². It assumes a free way to where the path begins, which may be a ready hole in the layer, so the real chance may be orders of magnitude lower.", "collisions_per_site_and_s_at_10_Pa": [14000.0, 13000.0, 12000.0], "log10_chance_per_collision_if_the_way_in_is_free": {"rev-vdW-DF2": [0.0, 0.0, 0.0], "r²SCAN+rVV10": [0.0, 0.0, 0.0], "optB88-vdW": [0.0, 0.0, 0.0], "RPBE": [0.0, 0.0, 0.0], "range": [0.0, 0.0, 0.0], "range_without_RPBE": [0.0, 0.0, 0.0]}}}, "in_rev-vdW-DF2": {"apart": {"O2*": "O to 1 Ru; O to 2 Ru", "O*": "O to 3 Ru"}, "along_the_path": {"top": {"eV_against_the_top_on_the_structures_mesh": 0.0, "parting_O1–O2_Å": 1.71, "bonded": "O to 1 Ru; O to 2 Ru"}, "after": {"eV_against_the_top_on_the_structures_mesh": -1.74, "parting_O1–O2_Å": 3.23, "bonded": "O to 1 Ru; O to 3 Ru"}}, "at_the_top": {"bonds_to_the_slab_Å": {"O1–Ru(s)": [1.83], "O2–Ru(s)": [2.02, 2.02]}, "bader_charge_e": -0.99, "bader_charges_e": {"O1": -0.46, "O2": -0.53}, "work_function_eV": {"the_layer_alone": 5.8, "with_it": 6.13}, "wavenumbers_cm-1": "452i 173 248 331 501 593", "to_the_nearest_spectators_Å": ["O2–O(l) 2.82", "O2–O(l) 2.82", "O1–O(l) 3.72"], "structure_Å": "O1 0.00 0.00 1.71; O2 0.00 -1.70 1.55; Ru(s) 0.00 0.55 -0.03; Ru(s) -1.27 -1.88 0.00; Ru(s) 1.29 -1.89 0.01; O(l) 2.70 -0.98 1.11; O(l) -2.69 -0.99 1.11; O(l) 0.10 3.67 1.11"}}, "notes": ["On the clean face's lowest proposed path DFT found no saddle, as it only falls towards the products, so there is no top to compare.", "Where a top lies below the reactants or the products, the barrier is only the rise to the higher of those."], "doubts": ["The barrier to getting through the layer from the gas has no estimate here, and may be what limits this step."], "notes_on_the_results": {"doubts": ["Another path has a saddle in rev-vdW-DF2, at +0.29 eV from this top."]}, "run_times": ["a search for a fragment's layers with the learned potential PET-MAD (82 atoms): 707 s on 16 vCPUs (AMD EPYC).", "anneals by molecular dynamics, and relaxations with a learned potential, and not DFT (70 atoms): 83 s on one shared H100.", "relaxations with a learned potential, and not DFT (70 atoms): 1 s on one shared H100.", "rev-vdW-DF2 relaxation of a slab in our DFT code, 4 runs (70 atoms): 28 to 40 s each on 16 vCPUs (AMD EPYC).", "rev-vdW-DF2 single point on a slab in our DFT code, with a search for lower electronic states, 3 runs (70 to 72 atoms): 16 to 219 s each on 16 vCPUs (AMD EPYC).", "a search for a fragment's poses with the learned potential PET-MAD (66 atoms): 117 s on 16 vCPUs (AMD EPYC).", "a search for a step's saddles with the learned potential PET-MAD, 2 runs (66 to 72 atoms): 370 to 475 s each on 16 vCPUs (AMD EPYC).", "a search for a fragment's poses among spectators with the learned potential PET-MAD (72 atoms): 102 s on 16 vCPUs (AMD EPYC).", "rev-vdW-DF2 search for a saddle and its ends in our DFT code, with the learned potential PET-MAD choosing the steps (72 atoms): 841 s on 16 vCPUs (AMD EPYC).", "r²SCAN+rVV10 single point on a slab in our DFT code, with a search for lower electronic states, 2 runs (70 to 72 atoms): 106 to 125 s each on 16 vCPUs (AMD EPYC).", "optB88-vdW single point on a slab in our DFT code, with a search for lower electronic states, 2 runs (70 to 72 atoms): 38 to 63 s each on 16 vCPUs (AMD EPYC).", "RPBE single point on a slab in our DFT code, with a search for lower electronic states, 2 runs (70 to 72 atoms): 28 to 44 s each on 16 vCPUs (AMD EPYC).", "rev-vdW-DF2 force constants of an adsorbate by finite differences in our DFT code (72 atoms): 129 s on 16 vCPUs (AMD EPYC)."]}